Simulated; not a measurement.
{"formula": "Tl3Zn2Cl2F5", "space_group": "I4/mmm", "property": "Bader charges", "method": {"name": "r²SCAN+rVV10, with Bader's analysis of the density", "program": "our DFT code", "known_error": "In our tests on over 100 crystals, our DFT code's and VASP's mean charges of an element differed by 0.01 e in the median, and by about 0.3 e at most, in perchlorates, where our DFT code's match a calculation with all the electrons."}, "notes": ["Sites are numbered by element in the order of the structure's list, and are given only where an element's atoms differ by 0.05 e or more.", "A Bader charge is not an oxidation state: in a salt it's usually smaller, and in an alloy it also counts how the atoms share the space.", "Our own script averages the atoms' charges, and gives any maximum of the density on a bond between two like atoms of a non-metal or metalloid to those atoms.", "The values leave out spin–orbit coupling.", "The remaining notes are on the crystal's structure and ground state.", "Without spin–orbit coupling, the gap in r²SCAN+rVV10 of a halide of Tl or Pb is typically about 10% too narrow.", "With spin–orbit coupling a gap in r²SCAN+rVV10 is usually too narrow, so it needn't be nearer the real one than the gap without."], "caution": "The crystal's structure or ground state is in some doubt; see the notes after the results.", "values": {"mean_charges_e": {"Tl": 0.82, "Zn": 1.45, "Cl": -0.67, "F": -0.8}, "charges_of_unlike_sites_e": {"Tl1": 0.89, "Tl2": 0.78}, "mean_basin_volumes_Å3": {"Tl": 25.3, "Zn": 9.1, "Cl": 26.9, "F": 12.7}}, "structure": {"cell": {"a": 4.273, "c": 23.179}, "sites": [["Tl", "2a", 0, 0, 0], ["Tl", "4e", 0, 0, 0.1686], ["Zn", "4e", 0, 0, 0.4144], ["Cl", "4e", 0, 0, 0.3117], ["F", "2b", 0, 0, 0.5], ["F", "8g", 0, 0.5, 0.0838]], "relaxed_in": "r²SCAN+rVV10", "starting_structure": "a calculated one from the Alexandria database"}, "ground_state": {"method": "r²SCAN+rVV10", "program": "our DFT code", "energy_above_hull_meV_per_atom": 37, "magnetic_order": "none"}, "notes_on_the_results": {"notes": ["The remaining notes are on the crystal's structure and ground state.", "The crystal's strongest bonds, judged by their lengths, formed layers before its relaxation, and now form a three-dimensional network."]}, "run_times": {"this_property": ["Our DFT code, r²SCAN+rVV10 single point with Bader charges (12 atoms, 243 k-points): 28 s on 4 vCPUs (Intel Xeon)."]}}